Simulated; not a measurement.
{"conductor": "Al (fcc)", "boundary": "Σ11 (113)[1-10] symmetric tilt boundary", "disorientation_deg": 50.5, "guest": "Mg", "series": ["The resistance that guests add to the Σ11 (113)[1-10] symmetric tilt boundary of Al (fcc)", "The resistance that Mg adds to conductors' grain boundaries"], "method": "Landauer transmission at zero bias between two semi-infinite perfect crystals, from plane-wave PAW DFT in our DFT code, in r²SCAN, PBEsol and LAK (the meta-GGA of Lebeda, Aschebrock and Kümmel), all on one structure. The junction's potential comes from a slab of 39 atoms, with about 15 Å or more of each crystal, k-points that span 38 Å or more, a Gaussian smearing of 0.1 eV and no search for lower electronic states. Each crystal's potential comes from a bulk run of its own. The plane waves fade out smoothly around 300 eV in r²SCAN, 300 eV in PBEsol and 570 eV in LAK. The conductance per area, G, is averaged over the electrons' energies at 300 K, with the atoms at rest, and is summed over 1,734 inequivalent k-points in r²SCAN, which the program refined. With G₁ and G₂ the perfect crystals' ballistic conductances, the specific resistance is 1/G − (1/G₁ + 1/G₂)/2, a formula that takes the arriving electrons' directions to be randomised. 1 fΩ m² is 10⁻¹⁵ Ω m². Those sizes and methods are of the cell with 7.56 guests per nm². The clean boundary has the same cutoffs, in its own repeat.", "structure_found_by": "The clean boundary is flat, ordered and at 0 K. 2,033 trials on interatomic potentials, ranked by the learned potential PET-MAD, proposed its forms. r²SCAN relaxed the best in a periodic bicrystal, whose boundaries are about 13 Å apart, and this is the lowest that ended soundly, or the simplest that ties with it. It was then set between two perfect crystals at r²SCAN's lattice, which were held at the offset of that bicrystal's grains, and r²SCAN relaxed the 18 Å between them again, in a slab with about 7 Å or more of each. At 1.08 guests per nm², a learned potential proposed the guest's sites, r²SCAN relaxed 4 of them, and the lowest sound one was taken. Each denser cell starts from that site in a smaller repeat, with no new search, so it needn't be the lowest form at its coverage, and whether it would form wasn't calculated. Every cell was relaxed as a bicrystal with guests at one of its two boundaries, whose grains could part and slide, and then between perfect crystals as the clean one was. The guests are an ordered array, and not a random one. The dilute guest had no moment over 0.1 μB, so no cell has spin.", "tests": "On 15 ordered grain boundaries in 11 conductors, 25 Å of each crystal in the slab changed the resistance by at most 0.5%. Relaxing a region about 10 Å thicker around each of those boundaries changed its resistance by at most 2%. As a second code, SIESTA with TBtrans repeated 200 of our smaller ordered boundaries in PBEsol, on the same structures and by the same formula. Of those, 95 had a guest, and 183 were drawn at random. It gave no result on 2 more. Our DFT code's whole resistance differed from SIESTA's by a median 1.3%, and by at most 20%. In seven null tests, in which the guest was the host's own atom in a shaken supercell, the resistance came within 1.5% of the clean boundary's, and our margin for a real change is twice that. Without the refined run, what the guests add in the main method moved by a median 0.2% of the clean boundary's resistance, and by at most 3%, in 51 cells of 19 cases. A null test at copper's coherent twin was then 3.6% off, so without that run the margin is 7% at a boundary that reflects under a tenth.", "lab_check": "We found no usable measurement of what a known amount of an impurity adds to a boundary's resistance. On elemental metals' clean boundaries this method missed its lab check, as in earlier studies, since real polycrystals resisted up to several times as much.", "the_dilute_site": {"about": "In r²SCAN, PBEsol and RPBE, on r²SCAN's structures, scaled to each method's lattice, at a fixed length and at 0 K. A negative energy favours the boundary over the guest's lowest site in the bulk. In 20 tests, twice the area moved such an energy by about 0.04 eV on average (3 to 6% of the mean size), and by 0.2 eV at most. The lab check above isn't of these energies.", "sort": "in place of Al", "distance_from_the_boundary's_plane_A": 0.0, "segregation_energy_eV": {"r²SCAN": -0.13, "PBEsol": -0.12, "RPBE": -0.12}}, "by_coverage": [{"guests_per_nm2": 1.08, "guests'_spacing_along_their_rows_and_between_those_A": [9.4, 9.9], "doubts": ["Some of these results are doubtful; see the notes after them."], "results": {"r²SCAN": {"specific_resistance_fOhm_m2": 0.363, "conductance_per_fOhm_m2": 0.9436, "perfect_crystal's_ballistic_conductance_per_fOhm_m2": 1.43, "percent_of_channels_reflected": 34.2, "program's_estimate_of_the_k_sum's_error_in_the_conductance_percent": 0.8}, "PBEsol": {"specific_resistance_fOhm_m2": 0.308, "conductance_per_fOhm_m2": 1.034, "perfect_crystal's_ballistic_conductance_per_fOhm_m2": 1.52, "percent_of_channels_reflected": 31.8, "program's_estimate_of_the_k_sum's_error_in_the_conductance_percent": 0.7}, "LAK": {"specific_resistance_fOhm_m2": 0.377, "conductance_per_fOhm_m2": 0.9199, "perfect_crystal's_ballistic_conductance_per_fOhm_m2": 1.41, "percent_of_channels_reflected": 34.7, "program's_estimate_of_the_k_sum's_error_in_the_conductance_percent": 0.7}}, "clean_boundary's_specific_resistance_fOhm_m2": {"r²SCAN": 0.347, "PBEsol": 0.29, "LAK": 0.361}, "added_resistance_fOhm_m2": {"r²SCAN": 0.016, "PBEsol": 0.018, "LAK": 0.016}, "added_as_percent_of_the_clean": {"r²SCAN": 5, "PBEsol": 6, "LAK": 5}, "agreement": "All 3 methods with a value have it raise the resistance, by 5% to 6%.", "in_r²SCAN": {"guest's_neighbours_within_1.25_times_its_shortest_bonds_A": {"Al": [2.88, 2.88, 2.89, 2.89, 2.91, 2.91, 2.91, 2.91, 2.94, 2.94, 2.94, 2.94]}, "widening_over_the_clean_boundary_A": 0.04, "grains'_slide_from_the_start_A": 0.0, "largest_change_in_a_distance_under_3.5_A_from_the_start_A": 0.01, "guest's_Bader_charge_e": "left out, as the program doubted its basins"}, "notes_on_the_results": {"doubts": ["In r²SCAN and PBEsol and LAK this cell or the clean one lacks the second, refined self-consistent run, so their difference is less sure."]}}, {"guests_per_nm2": 2.52, "guests'_spacing_along_their_rows_and_between_those_A": [6.3, 6.3], "doubts": ["Some of these results are doubtful; see the notes after them."], "results": {"r²SCAN": {"specific_resistance_fOhm_m2": 0.387, "conductance_per_fOhm_m2": 0.9242, "perfect_crystal's_ballistic_conductance_per_fOhm_m2": 1.44, "percent_of_channels_reflected": 35.7, "program's_estimate_of_the_k_sum's_error_in_the_conductance_percent": 0.7}, "PBEsol": {"specific_resistance_fOhm_m2": 0.336, "conductance_per_fOhm_m2": 1.004, "perfect_crystal's_ballistic_conductance_per_fOhm_m2": 1.52, "percent_of_channels_reflected": 33.8, "program's_estimate_of_the_k_sum's_error_in_the_conductance_percent": 0.6}, "LAK": {"specific_resistance_fOhm_m2": 0.398, "conductance_per_fOhm_m2": 0.9033, "perfect_crystal's_ballistic_conductance_per_fOhm_m2": 1.41, "percent_of_channels_reflected": 36.0, "program's_estimate_of_the_k_sum's_error_in_the_conductance_percent": 0.7}}, "clean_boundary's_specific_resistance_fOhm_m2": {"r²SCAN": 0.347, "PBEsol": 0.29, "LAK": 0.361}, "added_resistance_fOhm_m2": {"r²SCAN": 0.04, "PBEsol": 0.046, "LAK": 0.038}, "added_as_percent_of_the_clean": {"r²SCAN": 12, "PBEsol": 16, "LAK": 10}, "agreement": "All 3 methods with a value have it raise the resistance, by 10% to 16%.", "in_r²SCAN": {"guest's_neighbours_within_1.25_times_its_shortest_bonds_A": {"Al": [2.86, 2.86, 2.89, 2.9, 2.92, 2.92, 2.92, 2.92, 2.94, 2.94, 2.94, 2.94]}, "widening_over_the_clean_boundary_A": 0.09, "grains'_slide_from_the_start_A": 0.0, "largest_change_in_a_distance_under_3.5_A_from_the_start_A": 0.09, "guest's_Bader_charge_e": "left out, as the program doubted its basins"}, "notes_on_the_results": {"doubts": ["In r²SCAN and PBEsol and LAK this cell or the clean one lacks the second, refined self-consistent run, so their difference is less sure."]}}, {"guests_per_nm2": 7.56, "guests'_spacing_along_their_rows_and_between_those_A": [2.8, 4.7], "doubts": ["Some of these results are doubtful; see the notes after them."], "results": {"r²SCAN": {"specific_resistance_fOhm_m2": 0.48, "conductance_per_fOhm_m2": 0.8503, "perfect_crystal's_ballistic_conductance_per_fOhm_m2": 1.44, "percent_of_channels_reflected": 40.8, "program's_estimate_of_the_k_sum's_error_in_the_conductance_percent": 0.6}, "PBEsol": {"specific_resistance_fOhm_m2": 0.454, "conductance_per_fOhm_m2": 0.898, "perfect_crystal's_ballistic_conductance_per_fOhm_m2": 1.52, "percent_of_channels_reflected": 40.7, "program's_estimate_of_the_k_sum's_error_in_the_conductance_percent": 0.6}, "LAK": {"specific_resistance_fOhm_m2": 0.489, "conductance_per_fOhm_m2": 0.8339, "perfect_crystal's_ballistic_conductance_per_fOhm_m2": 1.41, "percent_of_channels_reflected": 40.8, "program's_estimate_of_the_k_sum's_error_in_the_conductance_percent": 0.6}}, "clean_boundary's_specific_resistance_fOhm_m2": {"r²SCAN": 0.347, "PBEsol": 0.29, "LAK": 0.361}, "added_resistance_fOhm_m2": {"r²SCAN": 0.134, "PBEsol": 0.164, "LAK": 0.128}, "added_as_percent_of_the_clean": {"r²SCAN": 39, "PBEsol": 56, "LAK": 36}, "agreement": "All 3 methods with a value have it raise the resistance, by 36% to 56%.", "in_r²SCAN": {"guest's_neighbours_within_1.25_times_its_shortest_bonds_A": {"Mg": [2.82, 2.82], "Al": [2.9, 2.9, 2.94, 2.94, 2.94, 2.94, 2.99, 2.99, 2.99, 2.99]}, "widening_over_the_clean_boundary_A": 0.29, "grains'_slide_from_the_start_A": 0.0, "largest_change_in_a_distance_under_3.5_A_from_the_start_A": 0.11, "guest's_Bader_charge_e": "left out, as the program doubted its basins"}, "notes_on_the_results": {"doubts": ["In r²SCAN and PBEsol and LAK this cell or the clean one lacks the second, refined self-consistent run, so their difference is less sure."]}}], "the_boundary": {"about": "In r²SCAN, for the clean boundary in the periodic bicrystal. A bond joins atoms within 3.41 Å. An atom is disturbed if its neighbours lie, as a root mean square, over a tenth of the shortest bond from their places in either grain. So small an energy is sensitive to the k-points. ", "lattice_constants_A": [3.995, 3.995, 3.995], "energy_J_m2": 0.238, "excess_volume_A3_per_A2": 0.19, "repeat's_area_A2": 13.2, "the_boundary's_plane_is": "a mirror", "disturbed_atoms_per_nm2": 22.7, "net_bonds_missing_per_nm2": 7.6, "shortest_distances_A": {"bicrystal": {"Al–Al": 2.67}, "bulk": {"Al–Al": 2.82}}}, "structure_at_7.56_guests_per_nm2": {"guest's_place_among_the_atoms_between_counted_from_0": 7, "repeat_in_the_plane_A": [[2.8246, 0.0, 0.0], [1.4123, 4.6841, 0.0]], "lower_crystal": {"fills_the_heights_below_A": 4.324, "vectors_A": [[-2.8246, 0.0, 0.0], [1.4123, -4.6841, 0.0], [1.4123, -2.1292, 1.2044]], "atoms_A": [["Al", 0.709, 1.063, 6.13]]}, "atoms_between_A": [["Al", 2.122, 3.195, 4.943], ["Al", 0.709, 1.077, 6.128], ["Al", 3.534, 3.629, 7.347], ["Al", 2.122, 1.498, 8.571], ["Al", 2.122, 4.043, 9.763], ["Al", 0.71, 1.909, 10.996], ["Al", 3.534, 4.468, 12.181], ["Mg", 2.122, 2.316, 13.596], ["Al", 3.534, 4.468, 15.012], ["Al", 0.71, 1.909, 16.197], ["Al", 2.122, 4.043, 17.43], ["Al", 2.122, 1.497, 18.622], ["Al", 3.534, 3.629, 19.845], ["Al", 0.71, 1.076, 21.065], ["Al", 2.122, 3.194, 22.25]], "upper_crystal": {"fills_the_heights_above_A": 22.869, "vectors_A": [[2.8246, 0.0, 0.0], [-1.4123, 4.6841, 0.0], [-1.4123, 2.1292, 1.2044]], "atoms_A": [["Al", 3.534, 3.618, 19.858]]}}, "run_times": ["r²SCAN relaxation between two leads, in our DFT code, 2 runs (27 atoms): 7 to 30 s each on 16 vCPUs (AMD EPYC, AMD EPYC 9755).", "r²SCAN relaxation of a bicrystal and its third vector, in our DFT code (154 atoms): 108 s on 32 vCPUs (Intel Xeon).", "r²SCAN relaxation of a bicrystal and its third vector, in our DFT code (154 atoms): 10 s on one H100.", "r²SCAN relaxation between two leads, in our DFT code, 2 runs (81 to 189 atoms): 42 to 98 s each on 32 vCPUs (AMD EPYC, AMD EPYC 9755).", "r²SCAN transmission in our DFT code, 2 runs (117 to 273 atoms): 756 to 6,466 s each on 32 vCPUs (AMD EPYC 9755, Intel Xeon).", "PBEsol transmission in our DFT code, 2 runs (117 to 273 atoms): 733 to 4,451 s each on 32 vCPUs (AMD EPYC 9755, Intel Xeon).", "transmission in our DFT code, with no result as it passed its time limit: 36,004 s on 32 vCPUs (Intel Xeon).", "LAK transmission in our DFT code (273 atoms): 399 s on one H100.", "r²SCAN transmission in our DFT code, 2 runs (39 atoms): 279 to 306 s each on 16 vCPUs (Intel Xeon 6975P-C, Intel Xeon Platinum 8259CL).", "PBEsol transmission in our DFT code, 2 runs (39 atoms): 158 to 339 s each on 16 vCPUs (AMD EPYC 9755, Intel Xeon 6975P-C).", "LAK transmission in our DFT code, 2 runs (39 atoms): 260 to 485 s each on 16 vCPUs (Intel Xeon 6975P-C).", "r²SCAN relaxation of a bicrystal and its third vector, in our DFT code, 4 runs (22 to 66 atoms): 7 to 55 s each on 16 vCPUs (AMD EPYC 9755, Intel Xeon Platinum 8375C).", "LAK transmission in our DFT code (117 atoms): 4,341 s on 32 vCPUs (Intel Xeon)."]}